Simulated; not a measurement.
{"material": "amorphous TaYO₄ on GaSb", "family": "amorphous insulators on silicon, germanium and other cubic channels", "design": {"channel": "GaSb", "host": "Y", "guest": "Ta", "share": 0.5, "nitrogen": 0}, "what": "one periodic stack of amorphous TaYO₄ and GaSb(001), with two interfaces", "formula": "Ga48Ta25Y25O112Sb40", "method": "A stack is periodic, with two abrupt interfaces on GaSb(001), and has no native oxide, interlayer, hydrogen or fixed charge. Both of the channel's faces end in Ga. The insulator has just enough extra anions to take the electrons of the faces' cut bonds. The insulator was melted and quenched between the faces by the learned potential PET-MAD, with every mass set to 25 u, under restraints that keep the channel whole, its back bonds free of anions, the anions apart and the film unpolarised. Then r²SCAN relaxed it for up to about eight steps at one k-point, with the channel's inner planes held, and lined up the two sides by the potentials at their atoms. The insulator's edges are medians over 6 cells of the glass alone, which PET-MAD quenched and r²SCAN relaxed. They are from PBE0 with 1/ε∞ of exact exchange, in one snapshot of PET-MAD's zero-point and 300 K vibrations. The channel's edges are HSE06's at r²SCAN's lattice, with the valence edge raised as spin–orbit coupling raises r²SCAN's. The code is our DFT code, but for the channel's lattice and spin–orbit shift and the glass's ε∞, which are VASP's.", "check_against_measurements": {"summary": "This method failed its check, against internal photoemission from one group on 12 channels and photoemission from seven groups on silicon. Between channels, a change in the insulator's conduction edge over the channel's valence edge was 0.68 eV off (root mean square), where 0.5 was allowed and predicting no change gives 0.70. A change of insulator was 0.69 eV off for electrons, against 0.64, and 0.87 for holes, against 0.92. Without silica, both were about twice as far off as predicting no change. Against internal photoemission, the conduction edges of insulators other than silica lay 0.5 eV too low on silicon, on average, and 0.5 eV too high on germanium. Barriers for holes were 0.7 eV too high on average, and Al₂O₃'s and HfO₂'s on silicon 0.9 to 2.3 eV too high. Nine of the alloy channels weren't compared, SiGe among them. The channel's gap, which the barrier for electrons subtracts, is unchecked, as are the density, the permittivity and the bonds.", "properties": {}}, "caveats": ["The potential feels no long-range field, and it sets where the ions near the interface end up, and so the interface's dipole. Melting eight pairs again in r²SCAN moved their mean barriers by up to 0.7 eV, and the standard errors leave that out.", "A stack has a gap if r²SCAN gives it over 0.3 eV at its one k-point. The others are averaged in, and the mean is unsound if they are the majority.", "By our own rule, a cell is partly crystallised if its cations' strongest Bragg peak is over half a perfect crystal's. Glassy ones have 0.15 to 0.4 of it, and some lie between.", "The hybrid's gaps of these glasses can miss those of real films by about 2 eV either way. Silica's is 9.9 eV against a measured 8.9 (Afanas'ev and Stesmans, 2000)."], "this_stack": {"electron_barrier_ev": 1.687, "hole_barrier_ev": 3.732, "r2scan_gap_at_one_k_point_ev": 0.887}, "mean_of_all_stacks": {"electron_barrier_ev": 1.841, "hole_barrier_ev": 3.574, "percent_with_a_gap": 100.0}, "partly_crystallised": false, "strongest_bragg_peak_of_the_cations": 0.263, "mean_atom_of_the_channel_faces": {"bonds_to_insulator_anions": 2.125, "bonds_to_insulator_cations": 0.062, "bonds_along_the_face": 0.0, "share_with_under_four_bonds": 0.062}, "largest_force_left_ev_angstrom": 0.327, "quench_ps": 13.8, "structure_from_learned_potential": {"lattice_angstrom": [[12.272, 0.0, 0.0], [0.0, 12.272, 0.0], [0.0, 0.0, 33.014]], "sites_fractional": [["Ga", 0.9826, 0.9863, 0.4567], ["Ga", 0.2482, 0.2378, 0.4522], ["Ga", 0.0416, 0.5234, 0.4676], ["Ga", 0.2194, 0.7141, 0.4638], ["Ga", 0.5582, 0.0245, 0.4592], ["Ga", 0.7418, 0.2453, 0.4599], ["Ga", 0.4333, 0.4472, 0.4813], ["Ga", 0.7843, 0.7802, 0.4799], ["Sb", 0.1252, 0.3798, 0.4133], ["Sb", 0.386, 0.109, 0.4172], ["Sb", 0.1292, 0.8711, 0.4182], ["Sb", 0.3742, 0.6097, 0.4217], ["Sb", 0.608, 0.3819, 0.4241], ["Sb", 0.8736, 0.1283, 0.414], ["Sb", 0.6423, 0.8624, 0.4197], ["Sb", 0.8725, 0.6198, 0.4283], ["Ga", 0.9994, 0.2517, 0.3699], ["Ga", 0.2498, 0.9956, 0.3712], ["Ga", 0.994, 0.7452, 0.3752], ["Ga", 0.2544, 0.5035, 0.3698], ["Ga", 0.5019, 0.2523, 0.3731], ["Ga", 0.7502, 0.9975, 0.3705], ["Ga", 0.4963, 0.7436, 0.3746], ["Ga", 0.744, 0.4993, 0.3767], ["Sb", 0.125, 0.125, 0.3253], ["Sb", 0.375, 0.375, 0.3253], ["Sb", 0.125, 0.625, 0.3253], ["Sb", 0.375, 0.875, 0.3253], ["Sb", 0.625, 0.125, 0.3253], ["Sb", 0.875, 0.375, 0.3253], ["Sb", 0.625, 0.625, 0.3253], ["Sb", 0.875, 0.875, 0.3253], ["Ga", 0.0, 0.0, 0.2788], ["Ga", 0.25, 0.25, 0.2788], ["Ga", 0.0, 0.5, 0.2788], ["Ga", 0.25, 0.75, 0.2788], ["Ga", 0.5, 0.0, 0.2788], ["Ga", 0.75, 0.25, 0.2788], ["Ga", 0.5, 0.5, 0.2788], ["Ga", 0.75, 0.75, 0.2788], ["Sb", 0.125, 0.375, 0.2323], ["Sb", 0.375, 0.125, 0.2323], ["Sb", 0.125, 0.875, 0.2323], ["Sb", 0.375, 0.625, 0.2323], ["Sb", 0.625, 0.375, 0.2323], ["Sb", 0.875, 0.125, 0.2323], ["Sb", 0.625, 0.875, 0.2323], ["Sb", 0.875, 0.625, 0.2323], ["Ga", 0.0, 0.25, 0.1859], ["Ga", 0.25, 0.0, 0.1859], ["Ga", 0.0, 0.75, 0.1859], ["Ga", 0.25, 0.5, 0.1859], ["Ga", 0.5, 0.25, 0.1859], ["Ga", 0.75, 0.0, 0.1859], ["Ga", 0.5, 0.75, 0.1859], ["Ga", 0.75, 0.5, 0.1859], ["Sb", 0.125, 0.125, 0.1394], ["Sb", 0.375, 0.375, 0.1394], ["Sb", 0.125, 0.625, 0.1394], ["Sb", 0.375, 0.875, 0.1394], ["Sb", 0.625, 0.125, 0.1394], ["Sb", 0.875, 0.375, 0.1394], ["Sb", 0.625, 0.625, 0.1394], ["Sb", 0.875, 0.875, 0.1394], ["Ga", 0.9984, 0.0034, 0.0926], ["Ga", 0.2457, 0.2574, 0.0906], ["Ga", 0.996, 0.5056, 0.0907], ["Ga", 0.2477, 0.7539, 0.0942], ["Ga", 0.4935, 0.0096, 0.0934], ["Ga", 0.7489, 0.2496, 0.0919], ["Ga", 0.5053, 0.4953, 0.0928], ["Ga", 0.7434, 0.7603, 0.0892], ["Sb", 0.1238, 0.3897, 0.0405], ["Sb", 0.3931, 0.1532, 0.0455], ["Sb", 0.1156, 0.868, 0.048], ["Sb", 0.3811, 0.6303, 0.0505], ["Sb", 0.6165, 0.364, 0.0439], ["Sb", 0.8748, 0.1291, 0.0445], ["Sb", 0.6122, 0.8941, 0.0431], ["Sb", 0.8754, 0.6357, 0.0422], ["Ga", 0.9605, 0.2941, 0.9992], ["Ga", 0.2618, 0.0035, 0.0215], ["Ga", 0.0264, 0.7107, 0.9869], ["Ga", 0.2446, 0.5444, 0.9996], ["Ga", 0.5488, 0.234, 0.9764], ["Ga", 0.727, 0.031, 0.9944], ["Ga", 0.4838, 0.7587, 0.999], ["Ga", 0.7561, 0.4814, 0.0012], ["O", 0.1791, 0.9362, 0.6174], ["Y", 0.7669, 0.963, 0.8052], ["O", 0.3836, 0.1116, 0.8665], ["Ta", 0.8638, 0.5259, 0.9204], ["O", 0.2037, 0.2175, 0.5726], ["O", 0.283, 0.9457, 0.8923], ["O", 0.9215, 0.1973, 0.701], ["O", 0.9964, 0.0331, 0.5836], ["O", 0.0261, 0.0044, 0.6703], ["O", 0.9364, 0.1805, 0.8706], ["O", 0.6824, 0.1162, 0.8939], ["O", 0.1879, 0.5869, 0.7188], ["O", 0.9032, 0.6512, 0.7279], ["O", 0.6799, 0.9976, 0.6629], ["Y", 0.3568, 0.9367, 0.7394], ["O", 0.1412, 0.1773, 0.6497], ["Y", 0.5337, 0.2073, 0.871], ["Ta", 0.5591, 0.3207, 0.5681], ["O", 0.4772, 0.382, 0.8773], ["O", 0.0906, 0.0269, 0.8068], ["O", 0.9047, 0.6805, 0.6189], ["Ta", 0.6356, 0.0905, 0.5423], ["O", 0.6568, 0.4316, 0.5972], ["O", 0.8484, 0.3041, 0.6196], ["Y", 0.7414, 0.5359, 0.732], ["O", 0.4808, 0.8327, 0.7794], ["Y", 0.4662, 0.4348, 0.811], ["Y", 0.2102, 0.3681, 0.5284], ["O", 0.7854, 0.0362, 0.5443], ["O", 0.4242, 0.5764, 0.7136], ["Y", 0.4235, 0.9343, 0.8415], ["O", 0.6195, 0.49, 0.677], ["O", 0.0674, 0.467, 0.5192], ["O", 0.6312, 0.6526, 0.7666], ["O", 0.5656, 0.3662, 0.9489], ["O", 0.2214, 0.1718, 0.9258], ["Y", 0.3039, 0.1865, 0.8088], ["Y", 0.9022, 0.8063, 0.9063], ["Y", 0.0178, 0.8659, 0.6288], ["O", 0.8106, 0.9305, 0.8699], ["Ta", 0.9229, 0.7014, 0.781], ["O", 0.3174, 0.7533, 0.7418], ["O", 0.3349, 0.3318, 0.4824], ["O", 0.5177, 0.9231, 0.9089], ["Ta", 0.3305, 0.0735, 0.922], ["O", 0.7487, 0.9493, 0.947], ["Ta", 0.9471, 0.3072, 0.7402], ["O", 0.0198, 0.8189, 0.5608], ["O", 0.8384, 0.5738, 0.7989], ["O", 0.0862, 0.5472, 0.6171], ["O", 0.6871, 0.1704, 0.9743], ["O", 0.2068, 0.0111, 0.5348], ["O", 0.2981, 0.7602, 0.5082], ["O", 0.8842, 0.47, 0.5622], ["O", 0.3999, 0.8003, 0.5748], ["O", 0.2886, 0.9779, 0.968], ["O", 0.969, 0.2226, 0.9506], ["Ta", 0.3051, 0.4783, 0.7155], ["O", 0.6408, 0.4927, 0.838], ["O", 0.3038, 0.5049, 0.8548], ["O", 0.4168, 0.7594, 0.8645], ["O", 0.409, 0.5781, 0.5949], ["O", 0.233, 0.4438, 0.6627], ["Y", 0.5104, 0.6222, 0.6495], ["O", 0.9531, 0.6279, 0.945], ["O", 0.2114, 0.6578, 0.5728], ["O", 0.1163, 0.4403, 0.9083], ["O", 0.8429, 0.8947, 0.6048], ["Y", 0.2176, 0.8199, 0.9348], ["Y", 0.0832, 0.2671, 0.9037], ["O", 0.9851, 0.2412, 0.5629], ["O", 0.5923, 0.7268, 0.9623], ["O", 0.1416, 0.22, 0.8416], ["Ta", 0.0038, 0.17, 0.8192], ["Ta", 0.5169, 0.7525, 0.9125], ["O", 0.3144, 0.5027, 0.9513], ["O", 0.0614, 0.6984, 0.8055], ["O", 0.1465, 0.2087, 0.4952], ["Ta", 0.0893, 0.8736, 0.8148], ["O", 0.8954, 0.884, 0.4854], ["Y", 0.6898, 0.6653, 0.8351], ["Y", 0.29, 0.679, 0.8282], ["O", 0.8323, 0.4993, 0.671], ["O", 0.5858, 0.0173, 0.5886], ["O", 0.5229, 0.6848, 0.5234], ["Y", 0.9677, 0.1608, 0.6348], ["Y", 0.5693, 0.8341, 0.5568], ["Ta", 0.7786, 0.7637, 0.621], ["O", 0.5177, 0.1963, 0.7097], ["O", 0.8673, 0.4024, 0.9737], ["O", 0.167, 0.6606, 0.978], ["O", 0.7209, 0.5195, 0.9427], ["O", 0.425, 0.6083, 0.7938], ["O", 0.3602, 0.0355, 0.7908], ["Ta", 0.9029, 0.9342, 0.5444], ["O", 0.5425, 0.7488, 0.6975], ["Ta", 0.2354, 0.5296, 0.9041], ["Y", 0.5295, 0.0969, 0.6534], ["O", 0.0854, 0.7429, 0.6754], ["Ta", 0.3864, 0.6572, 0.5428], ["O", 0.6955, 0.3335, 0.8818], ["O", 0.609, 0.9867, 0.8381], ["Ta", 0.2042, 0.035, 0.6628], ["Y", 0.2915, 0.2774, 0.6304], ["Y", 0.8056, 0.2288, 0.92], ["Y", 0.0212, 0.6121, 0.5584], ["Ta", 0.859, 0.3247, 0.5551], ["O", 0.6546, 0.7885, 0.8832], ["Ta", 0.2323, 0.7332, 0.6937], ["O", 0.7028, 0.9265, 0.7458], ["O", 0.8916, 0.0845, 0.7894], ["O", 0.0328, 0.8284, 0.9505], ["O", 0.7705, 0.8062, 0.5378], ["O", 0.3414, 0.1, 0.6502], ["Y", 0.004, 0.569, 0.6783], ["Y", 0.0162, 0.0426, 0.7364], ["Ta", 0.5937, 0.4498, 0.9022], ["O", 0.0939, 0.6569, 0.4867], ["Y", 0.8034, 0.4081, 0.8267], ["O", 0.4757, 0.2776, 0.6136], ["Y", 0.2288, 0.8529, 0.5607], ["O", 0.5778, 0.4078, 0.7536], ["O", 0.5614, 0.9707, 0.5127], ["O", 0.3125, 0.4024, 0.7631], ["O", 0.8096, 0.3812, 0.7519], ["O", 0.206, 0.6764, 0.891], ["Ta", 0.6371, 0.8926, 0.6985], ["O", 0.0627, 0.2058, 0.7609], ["O", 0.7541, 0.7854, 0.6751], ["O", 0.5427, 0.5988, 0.8973], ["O", 0.0199, 0.4158, 0.7145], ["O", 0.7031, 0.2438, 0.5622], ["O", 0.8981, 0.4069, 0.8868], ["O", 0.828, 0.6308, 0.8809], ["O", 0.4068, 0.3753, 0.6854], ["O", 0.6321, 0.7211, 0.6087], ["O", 0.8116, 0.7842, 0.8059], ["O", 0.5147, 0.1918, 0.5406], ["O", 0.8273, 0.3078, 0.5001], ["Ta", 0.5483, 0.3409, 0.7047], ["O", 0.3103, 0.6591, 0.6529], ["O", 0.9408, 0.3102, 0.8036], ["O", 0.032, 0.8539, 0.8654], ["Ta", 0.7425, 0.4007, 0.6425], ["O", 0.6726, 0.2881, 0.6705], ["O", 0.2382, 0.8467, 0.8124], ["Ta", 0.4876, 0.6989, 0.753], ["O", 0.5161, 0.4156, 0.5284], ["O", 0.9948, 0.0381, 0.5097], ["Ta", 0.6708, 0.961, 0.8948], ["O", 0.3908, 0.7695, 0.9517], ["O", 0.4623, 0.1563, 0.9386], ["O", 0.2673, 0.8793, 0.6818], ["O", 0.2711, 0.418, 0.587], ["Ta", 0.2437, 0.5481, 0.614], ["O", 0.4605, 0.2598, 0.8133], ["O", 0.1983, 0.0396, 0.7208], ["O", 0.4967, 0.9632, 0.6985], ["O", 0.6567, 0.1302, 0.4807], ["O", 0.9896, 0.863, 0.7675], ["Ta", 0.1107, 0.1222, 0.5423], ["O", 0.3323, 0.5318, 0.5136]]}, "structure_after_r2scan": {"lattice_angstrom": [[12.272, 0.0, 0.0], [0.0, 12.272, 0.0], [0.0, 0.0, 33.014]], "sites_fractional": [["Ga", 0.9783, 0.9852, 0.4572], ["Ga", 0.2545, 0.2456, 0.4505], ["Ga", 0.0421, 0.5202, 0.4675], ["Ga", 0.2143, 0.7149, 0.4625], ["Ga", 0.5557, 0.0267, 0.4584], ["Ga", 0.7454, 0.2438, 0.4594], ["Ga", 0.4398, 0.4527, 0.4796], ["Ga", 0.7815, 0.7826, 0.4826], ["Sb", 0.1256, 0.3812, 0.4126], ["Sb", 0.3859, 0.1097, 0.417], ["Sb", 0.1255, 0.8724, 0.4186], ["Sb", 0.3718, 0.6118, 0.4218], ["Sb", 0.6104, 0.3805, 0.4247], ["Sb", 0.8736, 0.1268, 0.4136], ["Sb", 0.6427, 0.8623, 0.4212], ["Sb", 0.8715, 0.6201, 0.4306], ["Ga", 0.9999, 0.2513, 0.3695], ["Ga", 0.2488, 0.9953, 0.3711], ["Ga", 0.9925, 0.745, 0.3752], ["Ga", 0.2552, 0.5041, 0.3691], ["Ga", 0.5023, 0.2527, 0.3729], ["Ga", 0.7496, 0.9962, 0.3704], ["Ga", 0.496, 0.7437, 0.3746], ["Ga", 0.7441, 0.5002, 0.3768], ["Sb", 0.125, 0.125, 0.3253], ["Sb", 0.375, 0.375, 0.3253], ["Sb", 0.125, 0.625, 0.3253], ["Sb", 0.375, 0.875, 0.3253], ["Sb", 0.625, 0.125, 0.3253], ["Sb", 0.875, 0.375, 0.3253], ["Sb", 0.625, 0.625, 0.3253], ["Sb", 0.875, 0.875, 0.3253], ["Ga", 0.0, 0.0, 0.2788], ["Ga", 0.25, 0.25, 0.2788], ["Ga", 0.0, 0.5, 0.2788], ["Ga", 0.25, 0.75, 0.2788], ["Ga", 0.5, 0.0, 0.2788], ["Ga", 0.75, 0.25, 0.2788], ["Ga", 0.5, 0.5, 0.2788], ["Ga", 0.75, 0.75, 0.2788], ["Sb", 0.125, 0.375, 0.2323], ["Sb", 0.375, 0.125, 0.2323], ["Sb", 0.125, 0.875, 0.2323], ["Sb", 0.375, 0.625, 0.2323], ["Sb", 0.625, 0.375, 0.2323], ["Sb", 0.875, 0.125, 0.2323], ["Sb", 0.625, 0.875, 0.2323], ["Sb", 0.875, 0.625, 0.2323], ["Ga", 0.0, 0.25, 0.1859], ["Ga", 0.25, 0.0, 0.1859], ["Ga", 0.0, 0.75, 0.1859], ["Ga", 0.25, 0.5, 0.1859], ["Ga", 0.5, 0.25, 0.1859], ["Ga", 0.75, 0.0, 0.1859], ["Ga", 0.5, 0.75, 0.1859], ["Ga", 0.75, 0.5, 0.1859], ["Sb", 0.125, 0.125, 0.1394], ["Sb", 0.375, 0.375, 0.1394], ["Sb", 0.125, 0.625, 0.1394], ["Sb", 0.375, 0.875, 0.1394], ["Sb", 0.625, 0.125, 0.1394], ["Sb", 0.875, 0.375, 0.1394], ["Sb", 0.625, 0.625, 0.1394], ["Sb", 0.875, 0.875, 0.1394], ["Ga", 0.0015, 0.9988, 0.0939], ["Ga", 0.2447, 0.2576, 0.0905], ["Ga", 0.9978, 0.5012, 0.0902], ["Ga", 0.2494, 0.7518, 0.0941], ["Ga", 0.4948, 0.0084, 0.0934], ["Ga", 0.7466, 0.2484, 0.0909], ["Ga", 0.5055, 0.4935, 0.0932], ["Ga", 0.7454, 0.7555, 0.0896], ["Sb", 0.1174, 0.3781, 0.0388], ["Sb", 0.3908, 0.1493, 0.0452], ["Sb", 0.1115, 0.8613, 0.048], ["Sb", 0.3801, 0.6231, 0.0507], ["Sb", 0.6123, 0.364, 0.0418], ["Sb", 0.8688, 0.112, 0.0467], ["Sb", 0.6124, 0.886, 0.044], ["Sb", 0.8727, 0.6276, 0.0414], ["Ga", 0.9499, 0.2676, 0.001], ["Ga", 0.2595, 0.9964, 0.0238], ["Ga", 0.0273, 0.695, 0.988], ["Ga", 0.2444, 0.5309, 0.001], ["Ga", 0.5464, 0.222, 0.9783], ["Ga", 0.7287, 0.0107, 0.9937], ["Ga", 0.4881, 0.7502, 0.0007], ["Ga", 0.7618, 0.4706, 0.0001], ["O", 0.1772, 0.9361, 0.6173], ["Y", 0.7609, 0.9702, 0.8013], ["O", 0.3773, 0.0957, 0.869], ["Ta", 0.8696, 0.554, 0.9147], ["O", 0.2112, 0.2246, 0.5722], ["O", 0.279, 0.9284, 0.8954], ["O", 0.9272, 0.2026, 0.7013], ["O", 0.0051, 0.0429, 0.583], ["O", 0.0299, 0.0083, 0.6703], ["O", 0.9287, 0.1799, 0.8699], ["O", 0.6613, 0.1132, 0.8969], ["O", 0.1905, 0.5955, 0.7191], ["O", 0.9192, 0.6542, 0.7273], ["O", 0.6942, 0.0166, 0.6632], ["Y", 0.3766, 0.9382, 0.7358], ["O", 0.1462, 0.18, 0.6494], ["Y", 0.5167, 0.212, 0.8768], ["Ta", 0.5624, 0.3265, 0.5683], ["O", 0.4902, 0.3909, 0.873], ["O", 0.1072, 0.0328, 0.8054], ["O", 0.8938, 0.6796, 0.6063], ["Ta", 0.6363, 0.0938, 0.5411], ["O", 0.6577, 0.4343, 0.6001], ["O", 0.8477, 0.3031, 0.6196], ["Y", 0.761, 0.5478, 0.7311], ["O", 0.4895, 0.8293, 0.7798], ["Y", 0.437, 0.4249, 0.8088], ["Y", 0.2208, 0.376, 0.5275], ["O", 0.7878, 0.0426, 0.5438], ["O", 0.4301, 0.5801, 0.7139], ["Y", 0.418, 0.9213, 0.8427], ["O", 0.631, 0.4939, 0.6809], ["O", 0.0713, 0.4647, 0.5191], ["O", 0.6382, 0.6458, 0.7695], ["O", 0.5994, 0.3258, 0.9383], ["O", 0.2106, 0.1451, 0.9298], ["Y", 0.2875, 0.1605, 0.8121], ["Y", 0.902, 0.8517, 0.9097], ["Y", 0.0156, 0.8675, 0.6303], ["O", 0.7966, 0.9329, 0.8646], ["Ta", 0.9404, 0.7084, 0.7802], ["O", 0.3224, 0.7617, 0.7406], ["O", 0.343, 0.3359, 0.4811], ["O", 0.5118, 0.9187, 0.9099], ["Ta", 0.3268, 0.055, 0.9248], ["O", 0.7578, 0.943, 0.9428], ["Ta", 0.9552, 0.3089, 0.741], ["O", 0.025, 0.829, 0.5604], ["O", 0.8533, 0.586, 0.7996], ["O", 0.0873, 0.5511, 0.6174], ["O", 0.6793, 0.1476, 0.9779], ["O", 0.2121, 0.0195, 0.5345], ["O", 0.2914, 0.7625, 0.5072], ["O", 0.8844, 0.4686, 0.5611], ["O", 0.386, 0.8053, 0.5746], ["O", 0.2963, 0.9596, 0.9717], ["O", 0.9526, 0.1997, 0.9508], ["Ta", 0.3065, 0.4862, 0.7135], ["O", 0.6759, 0.5198, 0.8507], ["O", 0.3018, 0.4927, 0.8534], ["O", 0.4119, 0.7454, 0.8673], ["O", 0.4074, 0.5852, 0.5948], ["O", 0.2294, 0.4475, 0.6628], ["Y", 0.5183, 0.6243, 0.6499], ["O", 0.9714, 0.5805, 0.953], ["O", 0.2099, 0.6569, 0.5719], ["O", 0.1241, 0.4153, 0.9087], ["O", 0.8525, 0.906, 0.6024], ["Y", 0.2208, 0.8009, 0.9382], ["Y", 0.0767, 0.2457, 0.9085], ["O", 0.9898, 0.2439, 0.5634], ["O", 0.5986, 0.7308, 0.9633], ["O", 0.136, 0.2135, 0.8459], ["Ta", 0.002, 0.1686, 0.8207], ["Ta", 0.5153, 0.7388, 0.9142], ["O", 0.314, 0.4899, 0.9522], ["O", 0.0731, 0.7041, 0.8095], ["O", 0.1534, 0.2177, 0.4944], ["Ta", 0.1009, 0.8794, 0.8162], ["O", 0.8909, 0.8879, 0.4897], ["Y", 0.7147, 0.6856, 0.8333], ["Y", 0.2837, 0.6705, 0.8303], ["O", 0.8465, 0.4998, 0.6708], ["O", 0.5869, 0.0189, 0.5879], ["O", 0.5144, 0.6946, 0.5228], ["Y", 0.9725, 0.1647, 0.6355], ["Y", 0.5498, 0.8436, 0.5581], ["Ta", 0.7752, 0.7695, 0.6042], ["O", 0.514, 0.1999, 0.708], ["O", 0.8427, 0.3587, 0.9787], ["O", 0.1723, 0.6541, 0.9824], ["O", 0.7352, 0.5126, 0.9399], ["O", 0.4214, 0.6075, 0.7934], ["O", 0.3646, 0.0217, 0.7905], ["Ta", 0.9137, 0.9506, 0.5463], ["O", 0.5558, 0.7459, 0.6989], ["Ta", 0.2367, 0.5107, 0.9044], ["Y", 0.5375, 0.1013, 0.6518], ["O", 0.0897, 0.7464, 0.6741], ["Ta", 0.3794, 0.6614, 0.542], ["O", 0.7076, 0.3258, 0.873], ["O", 0.6022, 0.9823, 0.8366], ["Ta", 0.2096, 0.0361, 0.6612], ["Y", 0.2954, 0.2802, 0.6304], ["Y", 0.7796, 0.232, 0.9269], ["Y", 0.0203, 0.6077, 0.5577], ["Ta", 0.8613, 0.3233, 0.5549], ["O", 0.6412, 0.7832, 0.881], ["Ta", 0.2372, 0.7412, 0.6931], ["O", 0.7126, 0.9178, 0.741], ["O", 0.8993, 0.0769, 0.7886], ["O", 0.0345, 0.8083, 0.9503], ["O", 0.7563, 0.7984, 0.5432], ["O", 0.3458, 0.1015, 0.6488], ["Y", 0.0225, 0.5638, 0.6804], ["Y", 0.0285, 0.0429, 0.7369], ["Ta", 0.6106, 0.4489, 0.899], ["O", 0.0913, 0.6555, 0.4865], ["Y", 0.8084, 0.408, 0.826], ["O", 0.4792, 0.2806, 0.6136], ["Y", 0.2171, 0.8575, 0.5581], ["O", 0.5666, 0.3949, 0.7582], ["O", 0.5575, 0.9761, 0.5124], ["O", 0.303, 0.4079, 0.76], ["O", 0.8184, 0.3903, 0.7517], ["O", 0.2016, 0.6573, 0.8935], ["Ta", 0.6554, 0.8935, 0.6914], ["O", 0.0681, 0.207, 0.7619], ["O", 0.7587, 0.7969, 0.6619], ["O", 0.5335, 0.5831, 0.9082], ["O", 0.0347, 0.416, 0.7175], ["O", 0.7051, 0.2478, 0.5617], ["O", 0.9073, 0.4454, 0.8793], ["O", 0.8495, 0.6852, 0.8867], ["O", 0.413, 0.3862, 0.6837], ["O", 0.6202, 0.7295, 0.6071], ["O", 0.8275, 0.7979, 0.7996], ["O", 0.5181, 0.197, 0.5409], ["O", 0.8314, 0.304, 0.5], ["Ta", 0.5504, 0.3442, 0.7061], ["O", 0.3129, 0.6574, 0.6544], ["O", 0.9428, 0.3073, 0.8034], ["O", 0.0318, 0.8805, 0.865], ["Ta", 0.7486, 0.4034, 0.6444], ["O", 0.6795, 0.2928, 0.674], ["O", 0.2476, 0.8433, 0.818], ["Ta", 0.4967, 0.6952, 0.7542], ["O", 0.5178, 0.421, 0.5288], ["O", 0.0008, 0.0465, 0.5087], ["Ta", 0.6578, 0.9607, 0.892], ["O", 0.3929, 0.7553, 0.954], ["O", 0.4502, 0.1528, 0.9408], ["O", 0.2799, 0.8829, 0.6788], ["O", 0.2753, 0.4215, 0.5877], ["Ta", 0.2467, 0.5524, 0.6138], ["O", 0.4293, 0.2546, 0.8181], ["O", 0.2076, 0.0381, 0.7193], ["O", 0.5092, 0.9572, 0.6908], ["O", 0.6567, 0.1304, 0.4802], ["O", 0.0156, 0.8634, 0.7654], ["Ta", 0.1185, 0.1334, 0.541], ["O", 0.3328, 0.5331, 0.5133]]}, "definitions": "The barrier for holes is the channel's valence edge less the insulator's, and that for electrons is the insulator's conduction edge less the channel's. By our own rule, the glass's valence edge passes over one filled level for every 20 anions, which in oxides usually puts it 0.2 to 0.7 eV under the highest, and with nitrogen can put it further. Its conduction edge passes over up to as many empty levels that are spread over fewer than ten atoms.", "run_times": ["r²SCAN and HSE06 on the channel's crystal in our DFT code (8 atoms): 64 s on 16 vCPUs (AMD EPYC).", "melt, quench and vibrations of the glass with PET-MAD, 6 runs (96 atoms): 1,339 to 1,531 s each on 4 vCPUs (AMD EPYC).", "r²SCAN relaxation of the glass in our DFT code, 6 runs (96 atoms): 94 to 526 s each on 16 vCPUs (AMD EPYC, Intel Xeon).", "levels of the glass in our DFT code, once with HSE06 and twice with dielectric-dependent PBE0, 6 runs (96 atoms): 187 to 313 s each on 16 vCPUs (AMD EPYC, Intel Xeon).", "melt and quench of the insulator on the channel with PET-MAD, 10 runs (250 atoms): 611 to 1,445 s each on 16 vCPUs (AMD EPYC, Intel Xeon).", "r²SCAN relaxation of the stack in our DFT code, 10 runs (250 atoms): 317 to 1,042 s each on 16 vCPUs (AMD EPYC, Intel Xeon)."]}